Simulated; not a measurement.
{"formula": "RbI3", "space_group": "Pnma", "property": "lattice thermal conductivity", "of": {"temperature_K": 600}, "method": {"name": "the phonons' Boltzmann equation with three-phonon, four-phonon and isotope scattering, and wave-like tunnelling between branches, on forces from r²SCAN+rVV10", "program": "The DFT code, phono3py 4.13 and FourPhonon 1.3, with our own scripts for the force constants", "known_error": "In our tests near 300 K, some in PBEsol, crystals that were too anharmonic for this method or had imaginary modes came out at 0.3 to 4 times the measured value."}, "notes": ["An element's sites are numbered in the order in which the structure lists them.", "Wavevectors q are in the reciprocal axes of the conventional cell.", "The values leave out spin–orbit coupling.", "The remaining notes are on the crystal's structure and ground state.", "The gap of a halide in r²SCAN+rVV10 is typically 25 to 35% too narrow, by our tests.", "With spin–orbit coupling a gap in r²SCAN+rVV10 is usually too narrow, so it needn't be nearer the real one than the gap without."], "caution": "Some of these results are doubtful; see the notes after them.", "structure": {"cell": {"a": 10.742, "b": 6.556, "c": 9.73}, "sites": [["Rb", "4c", 0.1695, 0.25, 0.0272], ["I", "4c", 0.1253, 0.25, 0.5443], ["I", "4c", 0.3428, 0.25, 0.3468], ["I", "4c", 0.4228, 0.25, 0.7625]], "relaxed_in": "r²SCAN+rVV10", "starting_structure": "a calculated one from the Materials Project"}, "values": {"conductivity_W_per_m_K": null}, "ground_state": {"method": "r²SCAN+rVV10", "program": "dft", "energy_above_hull_meV_per_atom": 0, "magnetic_order": "none"}, "notes_on_the_results": {"notes": ["The conductivity isn't settled, since in displacements as large as thermal motion's at 600 K the cubic forces are 40.2% of the harmonic ones, and we trust force constants of the lattice at rest only up to 30%. The fitted force constants give no imaginary phonon.", "Its phonons' widths are on average 16.1% of their frequencies, counting none as over 100%, where we trust this perturbation theory only up to 8%. Without four-phonon scattering, whose calculated rates are unsure once they are so high, the mean width would be 9.6%. The solution itself came to 0.18 W/(m K), as a mean over directions. That and the figures below may be far off, and count as no values. In our tests, crystals that were too anharmonic mostly came out at 0.4 to 0.9 times their measured conductivities, but CuI at 4 times. The force constants were fitted to the forces in 86 randomly displaced supercells, with Born charges found by perturbation theory with r²SCAN.", "By direction, the solution came to 0.22 W/(m K) along a, 0.13 along b and 0.20 along c.", "The heat capacity is 0.96 MJ/(m³ K). In displacements as large as classical thermal motion's, the cubic forces are 40% of the harmonic ones. The strongest bonds set that figure, which says little of a loosely held atom. Over all the modes, most of which carry little heat, the phonons' widths are on average 16.1% of their frequencies, and would be 9.6% without four-phonon scattering. Four-phonon collisions make 24% of the scattering of those that carry the heat.", "Half of the heat is carried by phonons below 18 cm⁻¹, and nine tenths below 51, in a spectrum that reaches 164 and whose widest gap runs from 112 to 141. Half is carried by free paths of over 2.5 nm, in modes that hold 1.4% of the heat capacity. Half is carried by phonons that are faster than 0.98 km/s, and half by those that live longer than 2.3 ps. These medians follow whichever modes still carry the heat, so more scattering can raise them.", "By frequency, in steps of 10 cm⁻¹ from zero, the shares of the heat are 19, 34, 21, 8, 6, 3 and 3%, with 4% above 70. By branch, counted from the lowest at each wavevector, the first 6 carry 22, 20, 25, 5, 2 and 2%, and the other 42 together 24%.", "These are the 8 modes with the largest shares of the heat on this mesh of 441 wavevectors, each with its number of equivalent wavevectors, its frequency, speed and lifetime, and their joint share: branch 3 at q = (1/7, 1/9, 0), ×4, 15 cm⁻¹, 2.0 km/s, 5.9 ps, 2.7%; branch 3 at q = (1/7, 1/9, 1/7), ×8, 18 cm⁻¹, 1.8 km/s, 3.4 ps, 2.2%; branch 3 at q = (1/7, 0, 0), ×2, 10 cm⁻¹, 2.1 km/s, 8.9 ps, 2.1%; branch 3 at q = (0, 0, 1/7), ×2, 10 cm⁻¹, 1.9 km/s, 8.8 ps, 2.0%; branch 3 at q = (0, 1/9, 1/7), ×4, 14 cm⁻¹, 1.9 km/s, 4.5 ps, 1.9%; branch 3 at q = (0, 1/9, 0), ×2, 11 cm⁻¹, 2.0 km/s, 6.0 ps, 1.7%; branch 3 at q = (1/7, 0, 1/7), ×4, 15 cm⁻¹, 2.0 km/s, 3.9 ps, 1.6%; branch 1 at q = (1/7, 0, 1/7), ×4, 6 cm⁻¹, 0.93 km/s, 16 ps, 1.5%. The modes nearest Γ also stand for the longer waves that the mesh misses, so their shares, and those of the lowest frequencies, depend on the mesh. The four-phonon rates are sampled at random, so the lifetime and share of a mode that is scattered mostly that way can be far off.", "It would be 15% higher without four-phonon scattering, the same with one isotope of each element, and the same by relaxation times, which treat every collision as resisting the flow. Tunnelling between modes gives 57% of it, or 0.10 W/(m K), which is left out of the shares of the heat above. Our own correction for the longest sound waves, which phono3py's mesh samples poorly, gives 5% of the conductivity. In grains of 100 nm, whose walls scatter every phonon, it is 0.18 W/(m K), or 100% as much. That includes 0.10 W/(m K) of tunnelling, which was calculated again with the walls' scattering added to the modes' widths. Of the heat in those grains, tunnelling aside, half is carried below 19 cm⁻¹ and nine tenths below 52, and the lowest three branches carry 65%. With tunnelling, the conductivity within such a grain is 0.21 W/(m K) along a, 0.13 along b and 0.19 along c. Tunnelling isn't calculated again for the mean values without four-phonon scattering and with one isotope of each element, but is held at 0.10 W/(m K).", "By the fitted force constants, the lowest optical mode at Γ is 30 cm⁻¹, moving the atoms mostly along b, with 60% of its kinetic energy on I (50% on I2) and 40% on Rb; and the lowest mode of the waves that double the cell, at q = (0, 0, 1/2), is 17 cm⁻¹, moving the atoms mostly along b, with 79% of its kinetic energy on I (33% on I2 and 23% on I1) and 21% on Rb. Under 40 cm⁻¹ the fit can be off by tens of cm⁻¹, and can hide a weak instability. A mode can be low because its atoms are heavy, so these shares needn't show which atom is held most loosely.", "At 600 K its phonons are strongly damped. Heat then also shifts their frequencies, which is left out, and can change the value by a third or more.", "A separate calculation of its harmonic spectrum, by frozen waves, found no imaginary mode at its own wavevectors."]}, "run_times": {"this_property": ["Drawing of randomly displaced supercells: 2 s on 4 vCPUs (AMD EPYC).", "r²SCAN+rVV10 single point, 90 runs: from 10 s (48 atoms, 4 k-points) to 72 s (80 atoms, 9 k-points) on 16 vCPUs (AMD EPYC), summing to 37 min.", "r²SCAN DFPT permittivity and Born charges with their ground state (16 atoms, 24 k-points, further k-points of its own for the field's response): 27 s on 16 vCPUs (AMD EPYC).", "phono3py and FourPhonon, phonon Boltzmann transport with three-phonon scattering and randomly sampled four-phonon processes, after a fit of force constants to given forces (16 atoms, 441 three-phonon q-points): 3.4 min on 16 vCPUs (Intel Xeon).", "Together these used 11 vCPU-hours."]}}